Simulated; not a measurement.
{"formula": "HfCr2Pt9", "space_group": "P4/mmm", "property": "magnetic moments under pressure", "method": {"name": "r²SCAN, from cells of slightly less and more volume with the shape and atoms relaxed, at 0 K", "program": "dft", "known_error": "In our tests of r²SCAN on three strongly magnetic metals, the net moment's fall with pressure was within 12% of the measured one in two of them, but three times too small in YFe₂, and in 29 crystals whose d ln m/d ln V was 1 or more, another meta-GGA found no magnetic order in half, and typically differed by a factor of two in the rest."}, "notes": ["The values leave out spin–orbit coupling.", "The remaining notes are on the crystal's structure and ground state.", "r²SCAN puts the magnetic metals Cr, Fe and Co too low in energy beside many of their compounds, so one that has been made can seem unstable, most of all where that element is among its competing phases.", "r²SCAN can give a metal moments that are too large, or that the real one lacks, and can choose the wrong order."], "caution": "The crystal's structure or ground state is in some doubt; see the notes after the results.", "values": {"log_moment_slope_with_log_volume": 0.8, "hydrostatic_bulk_modulus_GPa": 239}, "structure": {"cell": {"a": 3.94, "c": 11.798}, "sites": [["Hf", "1a", 0, 0, 0], ["Cr", "2g", 0, 0, 0.3411], ["Pt", "1c", 0.5, 0.5, 0], ["Pt", "2e", 0, 0.5, 0.5], ["Pt", "2h", 0.5, 0.5, 0.335], ["Pt", "4i", 0, 0.5, 0.1704]], "relaxed_in": "r²SCAN", "starting_structure": "a guess, made by putting other elements into another crystal's structure, and relaxing or resizing it with learned potentials"}, "ground_state": {"method": "r²SCAN", "program": "dft", "energy_above_hull_meV_per_atom": 1, "magnetic_order": "ferromagnetic", "kind_of_order_is_decided_in_this_method": false}, "notes_on_the_results": {"notes": ["With 2% less and more volume (steps of 0.02 in ln V), and the shape and atoms relaxed, in the same magnetic order, the pressure changes by +5.05 and −4.53 GPa, which is a bulk modulus of 239 GPa. Each 1% of volume changes a by 0.33% and c by 0.33%.", "The integral of the spin density's size, which is 0.64 μB per atom, changes by −1.55% when squeezed and by +1.65% when stretched, so d ln m/d ln V is 0.80. The net moment changes by −0.012 and +0.015 μB per formula unit.", "The remaining notes are on the crystal's structure and ground state.", "The magnetic order is undecided, since the lowest states are too close to rank with confidence."]}, "run_times": {"this_property": ["r²SCAN relaxation in a fixed cell, 7 runs (12 atoms, 486 k-points, spin-polarised): from 16 s (2 steps) to 49 s (4 steps) on 16 vCPUs, summing to 3.0 min."]}}